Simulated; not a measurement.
{"compound": "In(Me)3", "formula": "C3H9In", "g_per_mol": 159.9, "ligands_with_charges_guessed_from_their_bond_lengths": {"Me": "[CH3-], bound by 1 C"}, "crystal": "The start is a measured structure (at 100 K, Lewiński et al., 2005, doi:10.1021/om050386s; COD 4075973). As it's used here, it's in R-3 and is made of molecules, with 6 C3H9In in a primitive cell.", "method": "Plane-wave PAW DFT in VASP 6.6.1, at 520 eV, without spin–orbit coupling. rev-vdW-DF2 relaxed the crystal, with its cell and in its starting symmetry unless a mode at Γ proved clearly unstable, and the free molecule. r²SCAN-D4, r²SCAN+rVV10 and, in all but the dearest crystals, PBE0-D4 are single points on those structures. The compound is taken to stay this crystal and to evaporate whole: melting, other crystal forms, the loss of a ligand and decomposition weren't calculated, so a value doesn't show that it can be sublimed. Each molecule is in a cube that keeps it over 9 Å from its images, with a dipole correction. The crystal's k-mesh is 3×2×2 for its energies, in a primitive cell of 6.4×12.9×12.9 Å. PBE0's exact exchange is cut off at 7 Å in both phases. No larger or smaller molecule was tried in the vapour. Every method shares rev-vdW-DF2's harmonic vibrations. The crystal has no thermal expansion or disorder, which overstates the entropy of sublimation and the pressure. The gas is ideal, with one conformer and any mirror image. Above its melting point the real pressure is the liquid's, which is lower. The vibrations come from finite differences, of 0.007 Å in the gas and 0.015 Å in the crystal, in a cell of 156 atoms at one k-point, with Phonopy and no dipole–dipole correction. Imaginary modes count as real, and none as under 8 cm⁻¹. By our own approximation, each group that can turn has a weak further spring, so that its entropy tends to a free rotor's and doesn't grow without limit.", "known_errors": ["In a check against measurements, rev-vdW-DF2 met our marks for enthalpies and temperatures, but missed our mark for changes between like compounds. They're mostly halides, carbonyls, cyclopentadienyls and β-diketonates, with no amide or alkoxide. Some vibrations, single points and gases' shapes were redone after its first scores.", "On 69 measured crystals the enthalpy's mean error was 13% in rev-vdW-DF2, 13% in r²SCAN-D4, 19% in r²SCAN+rVV10 and 11% in PBE0-D4, with biases of +8%, +3%, +17% and +3%. Part of that is the measurements', as two of one compound differ by 13% on average, in the 39 that have several. In rev-vdW-DF2 the change between 92 like pairs was off by 14 kJ/mol (81% of its mean size), with the right sign in 40 of the 53 changes of 10 kJ/mol or more.", "On 29, the kelvins at which a measured pressure is reached were off by 8%, 12%, 8% and 12%, in that order of methods, and the pressures by a mean 1.0, 1.6, 1.0 and 1.7 powers of ten. For the 16 metal-organics, hypothetical packings included, log10 of the calculated pressure over the measured one averaged +1.2, +1.9, +0.1 and +2.4, and 9 M(acac)3's entropies of sublimation were 12 to 20% too high, which r²SCAN+rVV10's high enthalpies offset.", "Hypothetical packings were off by 24% in 25 enthalpies and 15% in 6 temperatures, in rev-vdW-DF2. The worst temperature, ZrBr4's, was off by -44%.", "A second DFT program, our DFT code, repeated 44 early crystals' static energies on the same structures. It differed by a mean 1.5% in r²SCAN+rVV10, but was always lower in rev-vdW-DF2: by 4 to 7% for compounds with carbon, and by up to 18% for halides.", "In small crystals, 680 eV (six tested) or finer grids (five) moved the static energies by 0.6% at most. Another 3 Å on the least vacuum and the mesh's least repeat (eleven) moved them by up to 0.3%, or 2% in SbI3. A larger cell for the vibrations moved six crystals' entropies by up to 1.6%, and their lowest optical modes by up to 7%, but in 39 whose first cell had forces of over 0.04 eV/Å it moved the entropy by up to 6%, and in 17 of those a low mode by 10 to 58%. ", "For a random 30 early molecules of over 35 atoms, a longer search of the gas's shapes, from another seed, gained at most 0.6 kJ/mol (0.3% of the static energy). "], "spin": {"net_unpaired_electrons": "0", "about": "No other spin of the crystal's own molecule was calculated."}, "sublimation": [{"change": "In(Me)3, crystal → In(Me)3, gas", "static_energy_kJ_per_mol": {"rev-vdW-DF2": 64.7, "r²SCAN-D4": 73.6, "r²SCAN+rVV10": 78.6, "PBE0-D4": 68.5, "range": "13.9 kJ/mol, 19% of their mean size"}, "enthalpy_at_298_K_kJ_per_mol": {"rev-vdW-DF2": 56.6, "r²SCAN-D4": 65.4, "r²SCAN+rVV10": 70.4, "PBE0-D4": 60.3, "range": "13.8 kJ/mol, 22% of their mean size"}, "entropy_at_298_K_and_1_bar_J_per_mol_K": 180, "zero_point_change_kJ_per_mol": -5.5}], "vapour_pressure_over_the_crystal": {"°C": [-75, -25, 25], "log10_Pa": {"r²SCAN-D4": [-3.0, 2.9], "r²SCAN+rVV10": [-4.3, -0.5, 2.0], "PBE0-D4": [-1.6, 1.7, 3.8]}, "K_at_which_it_is_133_Pa_(1_Torr)": {"rev-vdW-DF2": 241, "r²SCAN-D4": 279, "r²SCAN+rVV10": 300, "PBE0-D4": 257, "range": "59 K, 22% of their mean size"}}, "parts_of_the_first_static_energy_kJ_per_mol": {"parting_the_rigid_molecules_in_rev-vdW-DF2": 68.7, "their_relaxing_in_the_gas_in_rev-vdW-DF2": -4.0, "the_D4_term_of_r²SCAN-D4": 23.5, "the_D4_term_of_PBE0-D4": 46.3}, "in_rev-vdW-DF2": {"mean_bonds_Å": {"measured": {"In–C": 2.167}, "relaxed_crystal": {"In–C": 2.199}, "gas": {"In–C": 2.184}}, "crystal": {"stability": "In its first symmetry it had an imaginary mode at Γ, so it was pushed along that and relaxed again. That lowered it by 0.7 kJ/mol, and every value is of this lower form, of which the measured one may be an average.", "density_g_per_cm3": 1.762, "short_contacts_between_molecules_Å": {"C···H": 2.78, "H···H": 2.48, "C···C": 3.71, "In···C": 2.96}, "lowest_optical_modes_at_Γ_cm-1": "25 25 32 39 42 42 46 46 51 54 54 54", "space_group": "R3", "hall_symbol": "R 3", "cell_Å_and_degrees": [22.079, 22.079, 6.426, 90.0, 90.0, 120.0], "fractional_sites": "In 0.1953 0.9726 0.6714; In 0.4712 0.3606 0.6611; C 0.1962 0.0595 0.4987; C 0.2498 0.9235 0.5215; C 0.1543 0.9458 0.9877; C 0.4709 0.2735 0.8318; C 0.4167 0.4085 0.8181; C 0.5097 0.3864 0.3420; H 0.1473 0.0399 0.4101; H 0.2414 0.0810 0.3927; H 0.2013 0.0981 0.6162; H 0.3057 0.9570 0.5591; H 0.2419 0.9218 0.3521; H 0.2306 0.8704 0.5823; H 0.1945 0.9808 0.0990; H 0.1399 0.8914 0.0228; H 0.1078 0.9515 0.0062; H 0.5212 0.2922 0.9117; H 0.4278 0.2542 0.9451; H 0.4622 0.2338 0.7142; H 0.3895 0.4222 0.6999; H 0.3790 0.3695 0.9275; H 0.4543 0.4557 0.9037; H 0.5020 0.3390 0.2615; H 0.4814 0.4079 0.2571; H 0.5659 0.4253 0.3425"}, "gas": {"In(Me)3": {"search": "The learned potential OrbMol-v2 relaxed 16 shaken starts, with any groups turned, and no other isomer tried. DFT relaxed the shape that it has in the crystal's start, and the potential's lowest. They ended within 0.3 kJ/mol.", "ligand_atoms_at_bonding_distance": "In has 3 C", "dipole_D": 0.01, "symmetry_within_0.3_Å_with_its_nearly_free_rotors_taken_as_round": {"symmetry_number": 6}, "structure_Å": "In 0.000 -0.001 0.001; C -1.250 -1.489 -0.996; C -0.125 0.274 2.164; C 1.376 1.222 -1.174; H -2.292 -1.134 -1.013; H -1.229 -2.438 -0.441; H -0.922 -1.664 -2.029; H 0.875 0.168 2.610; H -0.805 -0.451 2.628; H -0.482 1.291 2.384; H 2.173 0.583 -1.583; H 1.834 2.014 -0.567; H 0.846 1.678 -2.022"}}}, "run_times": ["r²SCAN single point on a molecule, to choose its spin, in VASP (13 atoms): 32 s on 16 vCPUs (AMD EPYC).", "rev-vdW-DF2 relaxation of a crystal and its cell in VASP, 2 runs (78 atoms): 1,128 to 1,536 s each on 16 vCPUs (AMD EPYC, Intel Xeon).", "rev-vdW-DF2 force constants of a crystal by finite differences in VASP, 3 runs (156 atoms): 5,831 to 12,993 s each on 16 vCPUs (AMD EPYC).", "phonons and free energies from the force constants, in Phonopy, 2 runs (78 atoms): 3 to 4 s each on 4 vCPUs (AMD EPYC).", "single points on a crystal, up to r²SCAN+rVV10, in VASP (78 atoms): 545 s on 16 vCPUs (AMD EPYC).", "single points on a crystal, up to PBE0, in VASP (78 atoms): 6,052 s on 16 vCPUs (AMD EPYC).", "rev-vdW-DF2 single point on a molecule in its crystal's shape, in VASP, 2 runs (13 atoms): 69 to 84 s each on 16 vCPUs (AMD EPYC).", "a search of a molecule's shapes, with the learned potential OrbMol-v2 (13 atoms): 17 s on 8 vCPUs (AMD EPYC).", "rev-vdW-DF2 relaxation of a molecule in VASP, 2 runs (13 atoms): 251 to 299 s each on 16 vCPUs (AMD EPYC).", "rev-vdW-DF2 force constants of a molecule by finite differences in VASP (13 atoms): 1,395 s on 16 vCPUs (AMD EPYC).", "single points on a molecule, up to r²SCAN+rVV10, in VASP (13 atoms): 157 s on 16 vCPUs (AMD EPYC).", "single points on a molecule, up to PBE0, in VASP (13 atoms): 73 s on 16 vCPUs (AMD EPYC)."]}